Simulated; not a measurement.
{"formula": "C14H16N2OPd", "space_group": "P-1", "property": "electric field gradients and quadrupole couplings", "method": {"name": "r²SCAN+rVV10", "program": "dft", "known_error": "In our tests on 74 crystals, 83 quadrupole couplings of various elements lay typically 10% from the measured ones, and within 25% four times in five, though small ones can be far off."}, "notes": ["The gradients are for atoms at rest. Vzz is the tensor's principal value of largest size. A coupling is the size of eQVzz/h, for the isotope's tabulated quadrupole moment Q (Stone, IAEA, INDC(NDS)-0833, 2021). A site's number counts its element's sites in the structure's order.", "Our tests had no ²H, and no ¹⁴N in a molecule. Where water or a CH₃, NH₃ or NH₄ group turns, a measured coupling is an average, and can be far smaller.", "The remaining notes are on the crystal's structure and ground state.", "In a crystal of molecules, the gap in r²SCAN+rVV10 was typically 35 to 45% narrower than by G₀W₀ in our tests."], "caution": "Some of these results are doubtful; see the notes after them.", "values": {"sites": {"N1": {"Vzz_1e21_V_per_m2": -5.92, "asymmetry": 0.08, "Vzz_axis": "at 57° to its shortest bond (to C)", "isotope": "14N", "quadrupole_coupling_size_MHz": 2.92, "highest_NQR_line_MHz": 2.25}, "N2": {"Vzz_1e21_V_per_m2": -6.39, "asymmetry": 0.11, "Vzz_axis": "at 57° to its shortest bond (to C)", "isotope": "14N", "quadrupole_coupling_size_MHz": 3.16, "highest_NQR_line_MHz": 2.46}, "H1": {"Vzz_1e21_V_per_m2": 2.9, "asymmetry": 0.05, "isotope": "2H", "quadrupole_coupling_size_MHz": 0.2, "highest_NQR_line_MHz": 0.153}, "H2": {"Vzz_1e21_V_per_m2": 2.84, "asymmetry": 0.04, "isotope": "2H", "quadrupole_coupling_size_MHz": 0.196, "highest_NQR_line_MHz": 0.149}, "H3": {"Vzz_1e21_V_per_m2": 2.78, "asymmetry": 0.07, "isotope": "2H", "quadrupole_coupling_size_MHz": 0.192, "highest_NQR_line_MHz": 0.148}, "H4": {"Vzz_1e21_V_per_m2": 2.91, "asymmetry": 0.05, "isotope": "2H", "quadrupole_coupling_size_MHz": 0.201, "highest_NQR_line_MHz": 0.153}, "H5": {"Vzz_1e21_V_per_m2": 2.77, "asymmetry": 0.1, "isotope": "2H", "quadrupole_coupling_size_MHz": 0.192, "highest_NQR_line_MHz": 0.149}, "H6": {"Vzz_1e21_V_per_m2": 2.88, "asymmetry": 0.02, "isotope": "2H", "quadrupole_coupling_size_MHz": 0.199, "highest_NQR_line_MHz": 0.151}, "H7": {"Vzz_1e21_V_per_m2": 2.86, "asymmetry": 0.05, "isotope": "2H", "quadrupole_coupling_size_MHz": 0.198, "highest_NQR_line_MHz": 0.151}, "H8": {"Vzz_1e21_V_per_m2": 2.74, "asymmetry": 0.09, "isotope": "2H", "quadrupole_coupling_size_MHz": 0.189, "highest_NQR_line_MHz": 0.146}, "H9": {"Vzz_1e21_V_per_m2": 2.81, "asymmetry": 0.02, "isotope": "2H", "quadrupole_coupling_size_MHz": 0.194, "highest_NQR_line_MHz": 0.147}, "H10": {"Vzz_1e21_V_per_m2": 2.9, "asymmetry": 0.08, "isotope": "2H", "quadrupole_coupling_size_MHz": 0.2, "highest_NQR_line_MHz": 0.154}, "H11": {"Vzz_1e21_V_per_m2": 2.79, "asymmetry": 0.02, "isotope": "2H", "quadrupole_coupling_size_MHz": 0.193, "highest_NQR_line_MHz": 0.145}, "H12": {"Vzz_1e21_V_per_m2": 2.78, "asymmetry": 0.07, "isotope": "2H", "quadrupole_coupling_size_MHz": 0.192, "highest_NQR_line_MHz": 0.147}, "H13": {"Vzz_1e21_V_per_m2": 2.87, "asymmetry": 0.05, "isotope": "2H", "quadrupole_coupling_size_MHz": 0.199, "highest_NQR_line_MHz": 0.151}, "H14": {"Vzz_1e21_V_per_m2": 2.77, "asymmetry": 0.1, "isotope": "2H", "quadrupole_coupling_size_MHz": 0.192, "highest_NQR_line_MHz": 0.149}, "H15": {"Vzz_1e21_V_per_m2": 2.84, "asymmetry": 0.03, "isotope": "2H", "quadrupole_coupling_size_MHz": 0.196, "highest_NQR_line_MHz": 0.148}, "H16": {"Vzz_1e21_V_per_m2": 2.89, "asymmetry": 0.05, "isotope": "2H", "quadrupole_coupling_size_MHz": 0.199, "highest_NQR_line_MHz": 0.152}, "Pd": {"Vzz_1e21_V_per_m2": null}, "C1": {"Vzz_1e21_V_per_m2": 3.05, "asymmetry": 0.12}, "C2": {"Vzz_1e21_V_per_m2": 3.79, "asymmetry": 0.01}, "C3": {"Vzz_1e21_V_per_m2": 2.93, "asymmetry": 0.93}, "C4": {"Vzz_1e21_V_per_m2": 3.25, "asymmetry": 0.2}, "C5": {"Vzz_1e21_V_per_m2": 0.23, "asymmetry": 0.85}, "C6": {"Vzz_1e21_V_per_m2": -2.25, "asymmetry": 0.91}, "C7": {"Vzz_1e21_V_per_m2": -2.17, "asymmetry": 0.98}, "C8": {"Vzz_1e21_V_per_m2": 3.13, "asymmetry": 0.2}, "C9": {"Vzz_1e21_V_per_m2": 0.44, "asymmetry": 0.85}, "C10": {"Vzz_1e21_V_per_m2": -0.44, "asymmetry": 0.32}, "C11": {"Vzz_1e21_V_per_m2": 3.61, "asymmetry": 0.12}, "C12": {"Vzz_1e21_V_per_m2": 3.31, "asymmetry": 0.87}, "C13": {"Vzz_1e21_V_per_m2": 2.95, "asymmetry": 0.08}, "C14": {"Vzz_1e21_V_per_m2": 4.99, "asymmetry": 0.31}, "O": {"Vzz_1e21_V_per_m2": -15.6, "asymmetry": 0.11, "isotope": "17O", "quadrupole_coupling_size_MHz": 9.68, "highest_NQR_line_MHz": 2.9}}}, "structure": {"cell": {"a": 7.501, "b": 9.011, "c": 9.397, "alpha": 82.63, "beta": 81.54, "gamma": 80.44}, "sites": [["N", "2i", 0.137, 0.0583, 0.3199], ["N", "2i", 0.3139, 0.8583, 0.5037], ["H", "2i", 0.0178, 0.5213, 0.6218], ["H", "2i", -0.0094, 0.8606, 0.1325], ["H", "2i", 0.0283, 0.107, 0.1271], ["H", "2i", 0.0724, 0.6205, 0.844], ["H", "2i", 0.145, 0.302, 0.5611], ["H", "2i", 0.1654, 0.7183, 0.0668], ["H", "2i", 0.1961, 0.9115, 0.0323], ["H", "2i", 0.2826, 0.1557, 0.6948], ["H", "2i", 0.3107, 0.2666, 0.9349], ["H", "2i", 0.2814, 0.5566, 0.2179], ["H", "2i", 0.3347, 0.4529, 0.9575], ["H", "2i", 0.3259, 0.5436, 0.4041], ["H", "2i", 0.4517, 0.9592, 0.8552], ["H", "2i", 0.4382, 0.6409, 0.5556], ["H", "2i", 0.5229, 0.3066, 0.9744], ["H", "2i", 0.4689, 0.3058, 0.2166], ["Pd", "2i", 0.2357, 0.8284, 0.3025], ["C", "2i", -0.0036, 0.3062, 0.2382], ["C", "2i", 0.0272, 0.3608, 0.3625], ["C", "2i", 0.0525, 0.1544, 0.2215], ["C", "2i", 0.114, 0.2621, 0.4652], ["C", "2i", 0.1388, 0.8268, 0.1125], ["C", "2i", 0.1695, 0.111, 0.4407], ["C", "2i", 0.2678, 0.0009, 0.5419], ["C", "2i", 0.3148, 0.0399, 0.6688], ["C", "2i", 0.3476, 0.6018, 0.2951], ["C", "2i", 0.4068, 0.348, 0.9156], ["C", "2i", 0.4102, 0.9299, 0.7579], ["C", "2i", 0.404, 0.7528, 0.5909], ["C", "2i", 0.4546, 0.7838, 0.7188], ["C", "2i", 0.4635, 0.3814, 0.7545], ["O", "2i", 0.3448, 0.3946, 0.6723]], "relaxed_in": "r²SCAN+rVV10", "starting_structure": "a measured one from the Crystallography Open Database"}, "ground_state": {"method": "r²SCAN+rVV10", "program": "dft", "energy_above_hull_meV_per_atom": 189, "magnetic_order": "none"}, "notes_on_the_results": {"notes": ["In 10²¹ V/m², Vzz comes out as +6.84 (asymmetry 0.80) at Pd. That isn't given as a value, since it's what is left of large parts that cancel, on which our codes have disagreed.", "By Löwdin's projections, N1's p orbital along the axis of Vzz holds 1.51 electrons, and the two across it 1.20 each on average; N2's p orbital along the axis of Vzz holds 1.52 electrons, and the two across it 1.20 each on average. These counts move charge from anions to cations, so they compare only between sites with like neighbours, and to about 0.03 electron. In our tests such counts followed large changes of a gradient, but not always those of about 10%.", "Where the asymmetry is near 1, Vzz's sign and axis say little."]}, "run_times": {"this_property": ["r²SCAN+rVV10 single point with electric field gradients (68 atoms, 64 k-points): 37 s on 16 vCPUs (Intel Xeon).", "r²SCAN+rVV10 single point (68 atoms, 64 k-points): 92 s on 16 vCPUs (Intel Xeon).", "Together these used 34 vCPU-minutes."]}}